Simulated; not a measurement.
{"formula": "CsNaTcF6", "space_group": "P-31c", "property": "relaxed structure and formation energy", "method": {"name": "r²SCAN", "program": "dft", "known_error": "On oxides and halides in our tests, it missed measured formation enthalpies by 0.07 eV per atom and volumes by 1% on average. Its competing phases and elements may have used any of our builds. Put on one zero, their energies agreed within 0.13 meV per atom in nine of ten, but about one magnetic run in fifty ended in another state."}, "notes": ["A learned potential took the relaxation's first steps, and DFT finished it. No distortion of lower symmetry was looked for, except any that an order of spins or orbitals brings, so the crystal may be unstable against one.", "The hull is built from a list of measured and predicted phases of these elements, in the same method. Most of those were relaxed by a learned potential and then loosely by DFT, which in a few left the potential's cell as it was.", "In our tests the cohesive energies of 22 transition metals missed by 0.4 eV per atom on average, and a compound carries its elements' errors in proportion.", "The density takes Tc's mass number as 98.", "The formation energy is relative to bcc Cs, bcc Na, hcp Tc and F₂ molecules.", "Our list of phases has no other structure of this formula, so none was compared.", "Technetium has no stable isotope, so this crystal is radioactive.", "r²SCAN can choose the wrong magnetic order, or give one to a crystal that really has none."], "caution": "Some of these results are doubtful; see the notes after them.", "structure": {"cell": {"a": 5.75, "c": 12.678}, "sites": [["Cs", "2b", 0, 0, 0], ["Na", "2c", "1/3", "2/3", 0.25], ["Tc", "2d", "2/3", "1/3", 0.25], ["F", "12i", 0.0467, 0.397, 0.6629]], "relaxed_in": "r²SCAN", "before_relaxation": {"source": "a calculated one from the Alexandria database", "space_group": "P-31c", "cell": {"a": 5.885, "c": 12.527}, "sites": [["Cs", "2b", 0, 0, 0], ["Na", "2c", "1/3", "2/3", 0.25], ["Tc", "2d", "2/3", "1/3", 0.25], ["F", "12i", 0.0483, 0.3998, 0.6608]]}}, "values": {"formation_energy_eV_per_atom": -2.815, "energy_above_hull_meV_per_atom": 27, "cohesive_energy_eV_per_atom": 4.29, "band_gap_eV": 2.89, "gap_is_direct": false, "least_direct_gap_eV": 4.25, "density_g_per_cm3": 3.36, "volume_Å3_per_atom": 20.17, "magnetic_order": "ferromagnetic", "kind_of_order_is_decided_in_this_method": false, "net_moment_μB_per_formula_unit": 3.0, "dimensions_of_bonding": 3, "is_polar": false, "nearest_neighbours_Å": {"Tc–F": 1.95, "Na–F": 2.31, "Cs–F": 2.99}, "neighbours": {"Cs": "6 F at 2.99 Å [CsF₆ octahedron, angles 78 to 102°]", "Na": "6 F at 2.31 Å", "Tc": "6 F at 1.95 Å [TcF₆ octahedron, angles 86 to 93°]", "F": "1 Tc at 1.95 Å, 1 Na at 2.31 Å and 1 Cs at 2.99 Å"}, "shortest_distances_of_other_pairs_Å": {"Na–Tc": 3.32}, "lowest_mixture_of_other_formulas": [{"formula": "Cs2TcF6", "space_group": "P-3m1", "share_of_atoms": 0.5, "formation_energy_eV_per_atom": -2.886, "structure_is_from": "the Materials Project"}, {"formula": "Na2TcF6", "space_group": "P4_2/mnm", "share_of_atoms": 0.5, "formation_energy_eV_per_atom": -2.798, "structure_is_from": "OQMD"}], "energy_above_that_mixture_meV_per_atom": 27}, "notes_on_the_results": {"notes": ["The lowest orders that were compared lie within 1 meV per magnetic atom of each other, so in this method the crystal would order only below about 10 K, if at all, unless other pairs of spins couple more strongly.", "Through its 6 F, Na shares edges with 3 Tc. Through its 6 F, Tc shares edges with 3 Na. That count leaves out Cs.", "The magnetic order is undecided, since the lowest states are too close to rank with confidence.", "The band gap runs from the top of the valence bands at M in the majority spin to the bottom of the conduction bands at Γ in the other. The least direct gap within one spin lies at M.", "Without a U, the gap in r²SCAN of a compound with moments on an open d shell can be several times too narrow."]}, "run_times": {"relaxation_and_ground_state": ["The learned potential PET-MAD, first guess at the structure, which DFT may not use (18 atoms): 10 s on 4 vCPUs (Intel Xeon).", "r²SCAN single point, 4 runs (18 atoms, 32 k-points): from 8 s (light settings) to 13 s (spin-polarised) on 4 vCPUs (AMD EPYC), summing to 44 s.", "r²SCAN single point, 6 runs (spin-polarised): from 7 s to 16 s (both of those: 36 atoms, 16 k-points, light settings) on 16 vCPUs (AMD EPYC), summing to 66 s.", "r²SCAN relaxation (18 atoms, 32 k-points, spin-polarised, 5 steps): 11 s on 16 vCPUs (AMD EPYC).", "r²SCAN single point with band energies, 2 runs (18 atoms, 147 k-points, spin-polarised): 11 s (bands at 22 k-points) and 23 s (bands at 40 k-points) on 16 vCPUs (AMD EPYC).", "Together these used 33 vCPU-minutes."]}}